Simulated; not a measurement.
{"formula": "SrAg3Au", "space_group": "I4mm", "property": "orbital make-up of the electronic states", "method": {"name": "r²SCAN, with Löwdin's projections of the states", "program": "our DFT code", "known_error": "In our tests on 61 crystals, our DFT code and VASP agreed within 0.05 eV on a centre and 1 point on a share nine times in ten, but another choice of orbitals often changes a share by 10 to 60% of itself, and typically moves a centre by 0.1 eV, or by 0.3 for an early metal's d and 0.7 for a metal's p."}, "notes": ["Our DFT code projects the states on free atoms' orbitals, made orthogonal by Löwdin's method, and our own script averages over energy, so counts and shares are approximate.", "A shell's centre is the mean energy of the middle 80% of its filled states, over all its element's atoms, and its marks are the means around their 10% and 90% points. Its count includes its share of the bonds, so a formally empty shell has one too.", "Energies are from the Fermi level, and states are counted down to −12 eV. A shell may have gaps between its marks, so its centre is a mean and needn't be a level. Weight in a distant band can pull a mark far out, and the centre too.", "Densities of states are of both spins, and are converged to about 5%, except beside narrow peaks and in dips. Those at the Fermi level are averaged over about 0.1 eV, so beside a steep edge they take in its tail.", "The empty d shell of Sr is projected on for the shares, and not for the counts.", "The d shell of Sr is wide enough to take in part of the neighbours' states, so its weight at the Fermi level can be too high.", "These states are calculated without spin–orbit coupling, which would split Au 5d."], "caution": "Some of these results are doubtful; see the notes after them.", "structure": {"cell": {"a": 4.241, "c": 12.711}, "sites": [["Sr", "2a", 0, 0, 0], ["Ag", "2a", 0, 0, 0.3828], ["Ag", "4b", 0, 0.5, 0.2417], ["Au", "2a", 0, 0, 0.5955]], "relaxed_in": "r²SCAN", "starting_structure": "a calculated one from the Alexandria database"}, "values": {"filled_shells": {"Ag 4d": {"electrons_per_atom": 9.9, "centre_eV": -4.8, "lower_mark_eV": -5.9, "upper_mark_eV": -3.5}, "Au 5d": {"electrons_per_atom": 9.8, "centre_eV": -4.65, "lower_mark_eV": -5.9, "upper_mark_eV": -3.4}}, "states_at_the_fermi_level_per_eV_per_atom": 0.41, "mean_states_per_eV_per_atom_in_ranges_from_the_fermi_level": {"−1.5 to 0 eV": 0.25, "−0.3 to 0 eV": 0.29, "0 to 0.3 eV": 0.45, "0 to 1.5 eV": 0.44}, "shares_at_the_fermi_level_percent": {"Sr 4d": 29, "Ag 4d": 8, "Au 5d": 3, "the rest": 60}, "states_at_the_fermi_level_per_eV_per_atom_of_its_element": {"Sr 4d": 0.6, "Ag 4d": 0.051, "Au 5d": 0.06}}, "ground_state": {"method": "r²SCAN", "program": "our DFT code", "energy_above_hull_meV_per_atom": 60, "magnetic_order": "none"}, "notes_on_the_results": {"notes": ["Within 1.5 eV of the Fermi level the density of states, per eV and atom and averaged over about 0.1 eV, is highest (0.46) at +1.25 eV. Within 1.5 eV of the Fermi level it is lowest (0.17) at −1.35 eV.", "The rest of the states lies in shells that aren't named, such as most elements' outer s, or in no orbital, as between the atoms. At the Fermi level it is so large that the named shells are a poor description. Most metals' empty p shells aren't projected on, so their neighbours' counts and shares take in part of that weight."]}, "run_times": {"this_property": ["Our DFT code, r²SCAN single point with density of states, 2 runs (5 atoms, 9×9×9 k-mesh, 16×16×16 k-mesh for the density of states): 73 to 76 s each on 4 vCPUs (AMD EPYC).", "Of these, the runs added for the analysis of the shells (methods run: r²SCAN) used 4.9 vCPU-minutes.", "Of these, the runs added for the analysis of the Fermi level (methods run: r²SCAN) used 5.1 vCPU-minutes.", "A calculation may also rest on runs that weren't added for it."]}}